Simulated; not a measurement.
{"fragment": "SiH3CH3", "formula": "SiCH6", "covered_by": "acac*, 4 in the cell, or 2.6 a nm²", "abbreviations": {"acac": "acetylacetonate, C5H7O2"}, "face": "CoSi(100)", "about": "Part of a network of reactions for the thermal atomic layer deposition of CoSi on itself. The slab was cut from the crystal at rev-vdW-DF2's lattice (a = 4.419 Å), and is 7.5 Å thick, with its lowest 50% of atoms held and Co and Si outermost. In rev-vdW-DF2 it had the lowest surface energy, by only 1 to 3%, of 29 endings of 6 low-index faces that aren't polar, each in its smallest cell, at chemical potentials midway between those of the film's equilibria with its two neighbouring solids. In rev-vdW-DF2's tests of this slab with Cl, CO and an adatom, a finer k-mesh than the energies' moved an energy of adsorption by up to 0.008 eV (0.5%), a wider cell (where the site was the same) by 0.005 eV (0.3%), and more held layers by 0.01 eV (0.7%), where the percentages are of those energies' mean size. The clean slab has no moment in rev-vdW-DF2, but r²SCAN+rVV10 has a magnetic state that is 20 meV an atom lower, which isn't used.", "method": "Plane-wave PAW DFT in our DFT code. rev-vdW-DF2 made the structures and vibrations, from starts that learned potentials proposed, and r²SCAN+rVV10, optB88-vdW and RPBE are single points on those structures. optB88-vdW is close kin to rev-vdW-DF2, so their agreement shows little. RPBE has no dispersion, so it binds large fragments too weakly, to the slab and to each other. A star marks what is adsorbed. Energies are electronic, with no zero-point energy unless they say so. PET-MAD ran with D3 dispersion. The slab is Co64Si64, with its lowest 64 atoms held, in a cell of 1.56 nm² by 27.5 Å, with a dipole correction. Its k-mesh is 2×2 shifted for structures and 2×2 shifted for energies, which are extrapolated from a Gaussian smearing of 0.2 eV. Each energy had a search for lower electronic states. rev-vdW-DF2's also tested for a magnet, and the other methods have spin only where it found one. In a bond or a structure the slab's atoms are marked (s) and the layer's (l), and z is from the slab's highest atom under the layer alone. Atoms count as bonded within 1.22 times the sum of their covalent radii plus 0.1 Å, and hollows of different stacking aren't told apart. Wavenumbers are with the slab held still, so by the reduced mass the stretch of a bond to one of its atoms is too low, by up to about half where that atom is much the lighter. The layer is held still too, so the stretch of a heavy atom's bond to one of its light atoms can be several times too low. The layer's copies are spectators, and whatever the equation names is added to them. Every structure has that same count, which stay whole on the slab but are arranged anew, and its energy is taken against the layer alone, as its own search arranged it, which needn't be the lowest way. What is added can squeeze the spectators into the rest of a small cell, which can cost more than on a wide face at this coverage. Only a metal atom that is added, bare or in a complex, may bond to spectators, and not if one of its ligands is their like. Any other bond to one counts as another species, and so as another step. Whether such a layer would form, or last at a process's temperature, isn't tested here.", "the_layer_alone_in_rev-vdW-DF2": {"copies_by_their_bonds": {"C to 1 Co (×3); O to 1 Si (×2)": 1, "C to 1 Co (×2); O to 1 Si (×2)": 1, "C to 1 Co; C to 1 Co and 1 Si; O to 1 Si (×2)": 1, "O to 1 Co; O to 1 Si": 1}}, "known_errors": ["Against 9 binding energies of H, O and small molecules on Ru, Rh and Ir, derived from measurements, the mean absolute error was 0.33 eV (29% of the mean size) in rev-vdW-DF2, 0.49 (43%) in r²SCAN+rVV10, 0.33 (29%) in optB88-vdW and 0.29 (25%) in RPBE. In rev-vdW-DF2, all of them were too strong. RPBE's error is mostly that of NH₃ and two alkanes, which it binds too weakly or not at all. In rev-vdW-DF2, 7 differences between them of over 0.2 eV (0.61 on average) were 25% off, and 100% had the right sign. So rev-vdW-DF2 missed our pass mark (0.2 eV and 25%, with differences under 50% off and 85% right in sign). Trends between faces are barely tested. No measured case had a halogen, a precursor or a large ligand, or was on Mo or a compound.", "That check is of clean faces. Among spectators only two values were checked, water's binding among O on Ru and CO's barrier to burning among O on Rh (with 0.44 of a layer, against the measured 0.5), and the mean absolute error was 0.18 eV (20% of the mean size) in rev-vdW-DF2, 0.33 (37%) in r²SCAN+rVV10, 0.18 (21%) in optB88-vdW and 0.27 (30%) in RPBE. These are too few for a pass.", "A lower arrangement may exist. A fragment that is no step's reactant has seldom had such a start.", "Of 161 random states and tops on covered faces, a search twice as long from another seed found one lower by over 0.1 eV for 29 (18%), by 1.12 eV at most, and only a higher one for 25. It found one for 1 of the 2 that had none.", "In 14 random cases with no spin in the narrower cells, VASP's r²SCAN+rVV10 gave the saddles' heights over their two ends within 0.008 eV of this program's on average (1.0% of their mean size), and 0.04 eV at worst."], "search": "The learned potential PET-MAD relaxed 56 starts, and then 32 changes to the lowest. The starts brought the free molecule down onto the layer or into a hole in it, or took its poses from the clean face, so a lower form may lie behind a barrier. Some were set aside, as it broke up (2 starts); it bonded to a spectator (2 starts); a spectator rose out of contact with the slab (1 start); two spectators came within bonding distance (1 start). Another learned potential relaxed the lowest again. DFT relaxed 4 of the proposed structures.", "reaction": "SiH3CH3(g) → SiH3CH3*", "its_energy_eV": {"covered": {"rev-vdW-DF2": -0.35, "r²SCAN+rVV10": -0.36, "optB88-vdW": -0.47, "RPBE": 0.14, "range": "0.61 eV, 185% of their mean size (0.12 eV without RPBE)", "signs": "differ, but only by RPBE's"}, "clean": {"rev-vdW-DF2": -1.22, "r²SCAN+rVV10": -1.47, "optB88-vdW": -1.11, "RPBE": -0.52}}, "rise_from_the_clean_face_eV": {"rev-vdW-DF2": 0.86, "r²SCAN+rVV10": 1.11, "optB88-vdW": 0.64, "RPBE": 0.66, "range": "0.47 eV, 57% of their mean size (0.47 eV without RPBE)", "signs": "agree"}, "in_rev-vdW-DF2": {"bonded": "it lies clear of the slab", "bonded_on_the_clean_face": "Si to 1 Co and 1 Si; H to 1 Si; H to 1 Co", "bonds_to_the_slab_Å": "none, and the nearest contact is 3.86 Å", "own_bonds_Å": {"C1–H2": 1.1, "C1–H3": 1.1, "C1–H4": 1.1, "C1–Si5": 1.87, "Si5–H6": 1.5, "Si5–H7": 1.49, "Si5–H8": 1.5}, "bader_charge_e": 0.0, "bader_charges_e": {"C1": -0.73, "H2": 0.0, "H3": 0.01, "H4": 0.06, "Si5": 2.67, "H6": -0.66, "H7": -0.66, "H8": -0.68}, "work_function_eV": {"the_layer_alone": 3.63, "with_it": 3.76}, "wavenumbers_cm-1": "33 44 60 67 80 161 246 510 515 689 856 864 914 928 938 1244 1405 1417 2137 2147 2154 2941 3013 3030", "to_the_nearest_spectators_Å": ["H4–O(l) 2.51", "H4–H(l) 2.61", "H2–H(l) 2.64"], "structure_Å": "C1 0.00 0.00 4.50; H2 0.83 0.54 4.99; H3 0.04 -1.05 4.82; H4 0.16 0.02 3.41; Si5 -1.64 0.77 4.97; H6 -1.72 2.20 4.58; H7 -2.78 0.03 4.34; H8 -1.83 0.70 6.46; O(l) 0.80 -1.33 1.40; H(l) 1.85 1.14 1.77; H(l) 2.92 -0.65 3.91"}, "notes": ["Some of the clean face's values are from a cell of another width.", "SiH3CH3* is bound differently on the clean face (Si to 1 Co and 1 Si; H to 1 Si; H to 1 Co), so the two faces' values are of unlike states."], "doubts": ["Some of these results are doubtful; see the notes after them."], "notes_on_the_results": {"doubts": ["On PET-MAD 10 of 40 starts of SiH3CH3* on the clean face broke up, so it may split as it lands. Its state is only the lowest that stayed whole."]}, "run_times": ["a search for a fragment's layers with the learned potential PET-MAD (268 atoms): 9,609 s on 16 vCPUs (AMD EPYC).", "anneals by molecular dynamics, and relaxations with a learned potential, and not DFT (184 atoms): 136 s on one shared H100.", "relaxations with a learned potential, and not DFT, 2 runs (184 to 192 atoms): 2 s each on one shared H100.", "rev-vdW-DF2 relaxation of a slab in our DFT code, 8 runs (184 to 192 atoms): 421 to 1,745 s each on 16 vCPUs (AMD EPYC, Intel Xeon).", "rev-vdW-DF2 single point on a slab in our DFT code, with a search for lower electronic states, 5 runs (184 to 192 atoms): 101 to 3,876 s each on 16 vCPUs (AMD EPYC, Intel Xeon).", "a search for a fragment's poses with the learned potential PET-MAD (136 atoms): 539 s on 16 vCPUs (Intel Xeon).", "a search for a fragment's poses among spectators with the learned potential PET-MAD (192 atoms): 2,335 s on 16 vCPUs (AMD EPYC).", "r²SCAN+rVV10 single point on a slab in our DFT code, with a search for lower electronic states, 3 runs (184 to 192 atoms): 383 to 1,365 s each on 16 vCPUs (AMD EPYC, Intel Xeon).", "optB88-vdW single point on a slab in our DFT code, with a search for lower electronic states, 3 runs (184 to 192 atoms): 65 to 100 s each on 16 vCPUs (AMD EPYC).", "RPBE single point on a slab in our DFT code, with a search for lower electronic states, 3 runs (184 to 192 atoms): 63 to 106 s each on 16 vCPUs (AMD EPYC, Intel Xeon).", "rev-vdW-DF2 force constants of an adsorbate by finite differences in our DFT code, 2 runs (192 atoms): 742 to 1,009 s each on 16 vCPUs (AMD EPYC).", "rev-vdW-DF2 relaxation with a molecule's height held in our DFT code, with the learned potential PET-MAD choosing the steps, 2 runs (192 atoms): 608 to 861 s each on 16 vCPUs (Intel Xeon)."]}